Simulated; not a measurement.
{"formula": "Na3Sr2RuO6", "space_group": "C2/m", "property": "orbital make-up of the electronic states", "method": {"name": "r²SCAN, with Löwdin's projections of the states", "program": "our DFT code", "known_error": "In our tests on 61 crystals, our DFT code and VASP agreed within 0.05 eV on a centre and 1 point on a share nine times in ten, but another choice of orbitals often changes a share by 10 to 60% of itself, and typically moves a centre by 0.1 eV, or by 0.3 for an early metal's d and 0.7 for a metal's p."}, "notes": ["Our DFT code projects the states on free atoms' orbitals, made orthogonal by Löwdin's method, and our own script averages over energy, so counts and shares are approximate.", "A shell's centre is the mean energy of the middle 80% of its filled states, over all its element's atoms, and its marks are the means around their 10% and 90% points. Its count includes its share of the bonds, so a formally empty shell has one too.", "What a shell has below the lowest energy that is counted, as in the 2s bands of N, O and F, is left out, so its count can be short.", "Energies are from the valence-band top, and states are counted down to −12 eV. A shell may have gaps between its marks, so its centre is a mean and needn't be a level. Weight in a distant band can pull a mark far out, and the centre too.", "The shares of the highest filled and the lowest empty state are means over any states that are degenerate with them. Those within 0.3 eV can differ, since a flatter band nearby can outweigh that state.", "The rest of the states lies in shells that aren't named, such as most elements' outer s, or in no orbital, as between the atoms. Most metals' empty p shells aren't projected on, so their neighbours' counts and shares take in part of that weight.", "The empty d shell of Sr is projected on for the shares, and not for the counts.", "The d shell of Sr is wide enough to take in part of the neighbours' states, so its weight in the filled states can be too high.", "The remaining notes are on the crystal's structure and ground state.", "r²SCAN can choose the wrong magnetic order, or give one to a crystal that really has none."], "caution": "The crystal's structure or ground state is in some doubt; see the notes after the results.", "values": {"filled_shells": {"Ru 4d": {"electrons_per_atom": 5.6, "centre_eV": -3.81, "lower_mark_eV": -4.9, "upper_mark_eV": -0.1}, "O 2p": {"electrons_per_atom": 5.1, "centre_eV": -2.08, "lower_mark_eV": -4.3, "upper_mark_eV": -0.7}}, "shares_within_0.3_eV_of_the_valence_band_top_percent": {"O 2p": 55, "Ru 4d": 37, "Sr 4d": 2, "the rest": 5}, "shares_within_0.3_eV_of_the_conduction_band_bottom_percent": {"Ru 4d": 63, "O 2p": 30, "Sr 4d": 2, "the rest": 4}, "shares_of_the_highest_filled_state_percent": {"O 2p": 59, "Ru 4d": 36, "Sr 4d": 1, "the rest": 4}, "shares_of_the_lowest_empty_state_percent": {"Ru 4d": 64, "O 2p": 26, "Sr 4d": 3, "the rest": 7}}, "structure": {"cell": {"a": 5.914, "b": 10.413, "c": 5.783, "beta": 109.42}, "sites": [["Na", "2a", 0, 0, 0], ["Na", "4g", 0, 0.3568, 0], ["Sr", "4h", 0, 0.1687, 0.5], ["Ru", "2d", 0, 0.5, 0.5], ["O", "4i", 0.2867, 0, 0.7038], ["O", "8j", 0.2055, 0.3642, 0.7167]], "relaxed_in": "r²SCAN", "starting_structure": "a calculated one, made by putting other elements into a structure from the Materials Project or the Crystallography Open Database and relaxing it with the learned potential PET-OMat"}, "ground_state": {"method": "r²SCAN", "program": "our DFT code", "energy_above_hull_meV_per_atom": 37, "magnetic_order": "antiferromagnetic"}, "notes_on_the_results": {"notes": ["The remaining notes are on the crystal's structure and ground state.", "Without a U, the gap in r²SCAN of a compound with moments on an open d shell can be several times too narrow.", "The ground state leaves out spin–orbit coupling, which is strong on Ru, and can change or remove the moments, and with them the order and any gap."]}, "run_times": {"this_property": ["Our DFT code, r²SCAN single point with density of states, 2 runs (24 atoms, 80 k-points, 640-point k-mesh for the density of states, spin-polarised): 2.5 to 3.9 min each on 16 vCPUs (Intel Xeon).", "Of these, the runs added for the analysis of the shells (methods run: r²SCAN) used 40 vCPU-minutes.", "Of these, the runs added for the analysis of the band edges (methods run: r²SCAN) used 63 vCPU-minutes.", "A calculation may also rest on runs that weren't added for it."]}}